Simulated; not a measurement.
{"molecule": "MoCl3Br", "what": "How bromotrichloromolybdenum ionises, takes up an electron and breaks into ions, in the gas", "formula": "BrCl3Mo", "about": "Each species is calculated as one molecule in vacuum, in its lowest form found. Molecules are chosen to fill series, and some have never been made.", "series": ["The ions of MCl3Br, in the gas", "The ions of MoCl3X, in the gas", "The ions of MoClₙBr, in the gas", "The ions of MoCl₄₋ₙBrₙ, in the gas", "The ions of MoCl3Brₙ, in the gas", "Ions by the loss of Cl from MCl3Br, in the gas", "Ions by the loss of Cl from MoCl3X, in the gas", "Ions by the loss of Cl from MoClₙBr, in the gas", "Ions by the loss of Cl from MoCl₄₋ₙBrₙ, in the gas", "Ions by the loss of Cl from MoCl3Brₙ, in the gas", "Ions by the loss of Br from MCl3Br, in the gas", "Ions by the loss of X from MoCl3X, in the gas", "Ions by the loss of Br from MoClₙBr, in the gas", "Ions by the loss of Br from MoCl₄₋ₙBrₙ, in the gas"], "method": {"program": "PySCF 2.15.1, with density fitting. Our own code converges most of its orbitals, by direct minimisation, moves the atoms, and does some of its sums in a faster order.", "structures": "Relaxed in ωB97X-D3(BJ) and def2-TZVP (def2-SVP on C and H past 12 atoms), with core potentials beyond Kr, and with diffuse s and p functions for an anion. Differences of its forces gave the harmonic vibrations. Hirshfeld's charges and spins rest on spherical, spin-restricted Hartree–Fock atoms in their ground configurations, with fractional fillings.", "search": "A neutral's shapes, conformers and spins were searched with the learned potential OrbMol-v2, and then with DFT. Each ion was relaxed in its likely spins, first in def2-SVP, from the neutral's structure, from forms that the potential proposed and, with up to 8 atoms, from stretched and bent ones. It's the lowest form that any start reached, even if its bonds changed. Other isomers weren't searched for, and may lie lower.", "energies": "Differences of single points on those structures, with all electrons and scalar relativity (X2C), in x2c-TZVPPall with diffuse s, p and d functions (on H, x2c-TZVPall with a diffuse s). Each electronic state is the lowest found in ωB97X-D3(BJ), and the other methods start from it. Open shells are unrestricted, and so is a singlet where that was found to lower it. The main method is ωB97M-V, whose VV10 term is added after convergence, and B2GP-PLYP is a double hybrid. Each species has the spin that is lowest in ωB97M-V, unless all three other functionals put another lower. PBE0, and r²SCAN more so, tend to spread a hole or an extra electron too widely, which makes such ions too stable. An anion counts only if it holds its electron, in ωB97M-V and at its own structure, since the energy of one that doesn't depends on the basis.", "CCSD(T)": "On BHandHLYP's determinant of the same state, in x2c-QZVPPall with diffuse s to f functions (on H, x2c-TZVPPall with diffuse s and p). The empty orbitals are cut to the natural ones with fillings over about 10⁻⁴, and MP2 adds the rest. The valence is correlated, with the outer core of groups 1 to 12 and the filled d shell of groups 13 and 14. It isn't extrapolated to a complete basis.", "shared_terms": "Every method's value includes the same spin–orbit shift, from two-component X2C with Boettger's screening, in a split-valence basis, with 30% exact and 70% non-collinear Slater exchange, whose spin part is scaled where a transition metal's spin would otherwise change. In tests that scaling itself lowered a state by up to 0.14 eV (2% of an ionisation energy), and which states had it isn't recorded. The shift can also miss much of a degenerate level's lowering, which matters most in small radicals of heavy metals. Adiabatic values and thresholds are for 0 K, with the same unscaled zero-point energies. Vertical ones have none. An affinity is positive where the anion lies below the neutral.", "neutrals_whose_search_was_refined_in_PBE0-D3(BJ)_in_dft": ["MoCl3"]}, "checks_against_measurements": ["On 24 measured vertical ionisation energies of transition metals' compounds (d⁰ and d¹⁰ halides and oxides, metallocenes and two carbonyls), ωB97M-V is off by a mean of 0.22 eV (2.3%), which passes the limit of 5% that was set beforehand, as do its trends. It had no case like this one, so this counts as unchecked.", "On 23 measured adiabatic ionisation energies of transition metals' compounds (small oxides, carbonyls, Cp compounds and three monofluorides), ωB97M-V is off by a mean of 0.22 eV (2.9%), which passes the limit of 5% that was set beforehand, as do its trends. It had no case like this one, so this counts as unchecked.", "On 36 measured adiabatic electron affinities of transition metals' compounds (mostly oxides and carbonyls, with only two halides), ωB97M-V is off by a mean of 0.20 eV (9.8%), which passes the limit of 12% that was set beforehand, as do its trends. It had no case like this one, so this counts as unchecked.", "On 14 measured vertical detachment energies (two thirds of them of metal halides' closed-shell anions), ωB97M-V is off by a mean of 0.13 eV (2.7%), but that is too few to judge. It gave no value for 1 more. Its mean signed error is -2.0%, and its largest is 0.22 eV. Its differences between related molecules are 17% off, and 5 of the 5 that are clearly not zero have the right sign. The other methods' mean errors are PBE0-D3(BJ) 11.1% on 14, r²SCAN-D4 15.0% on 14, B2GP-PLYP-D3(BJ) 5.4% on 14, CCSD(T) 1.2% on 14.", "On 16 measured thresholds of dissociative ionisation (of halomethanes, three hydrides and three carbonyls), ωB97M-V is off by a mean of 0.25 eV (2.1%), which passes the limit of 3% that was set beforehand, as do its trends. It had no case like this one, so this counts as unchecked.", "Vertical affinities and the other thresholds have no check of their own."], "check_of_the_search": "120 of these molecules, of up to 25 atoms, were drawn at random and calculated again from other starts, with twice the search. Of 63 main-group ones, 59 kept their ionisation energies and adiabatic affinity within 0.05 eV (about 0.5% of an ionisation energy), and in 1 a value changed by over 0.2 eV or only one search found the ion. Of 57 with a transition metal, 54 kept their ionisation energies and adiabatic affinity within 0.05 eV (about 0.5% of an ionisation energy), and in none a value changed by over 0.2 eV or only one search found the ion.", "check_in_a_second_code": "Psi4 1.11 repeated ωB97M-V's single points for 56 small molecules drawn at random, from its own first guess and with no search for the electronic state. Of 99 adiabatic ionisation energies and affinities, 88 agree within 0.02 eV (about 0.2% of an ionisation energy, or 1% of an affinity), and 9 differ by over 0.1 eV. In 8 of those Psi4's total energies are the higher, as they would be if it stopped in a higher state. The median difference is 0.3 meV. ", "doubts": ["Some of these results are doubtful; see the notes after them."], "ionisation": {"vertical_ionisation_energy": {"eV": {"ωB97M-V": 9.02, "PBE0-D3(BJ)": 8.83, "r²SCAN-D4": 8.55, "B2GP-PLYP-D3(BJ)": 8.52, "CCSD(T)": 8.73}, "agreement": "They agree on its sign, and span 0.50 eV (6% of ωB97M-V's).", "of_which_eV": {"spin–orbit": -0.03}}, "adiabatic_ionisation_energy": {"eV": {"ωB97M-V": 8.87, "PBE0-D3(BJ)": 8.68, "r²SCAN-D4": 8.5, "B2GP-PLYP-D3(BJ)": 8.46, "CCSD(T)": 8.67}, "agreement": "They agree on its sign, and span 0.41 eV (5% of ωB97M-V's).", "of_which_eV": {"zero-point": 0.01, "spin–orbit": -0.01}}, "the_ion's_relaxation_from_the_neutral's_structure_in_ωB97M-V_eV": -0.18, "the_orbital_that_is_emptied_in_ωB97M-V": {"percent_on": {"Mo 4d": 59, "Cl 3p": 27, "Br 4p": 11}, "rms_radius_Å": 1.8, "without_that_electron_it_is_a": "doublet"}}, "attachment": {"vertical_electron_affinity": {"eV": {"ωB97M-V": 2.15, "PBE0-D3(BJ)": 2.0, "r²SCAN-D4": 1.79, "B2GP-PLYP-D3(BJ)": 1.9, "CCSD(T)": 2.04}, "agreement": "They agree on its sign, and span 0.36 eV (17% of ωB97M-V's).", "of_which_eV": {"spin–orbit": 0.0}}, "adiabatic_electron_affinity": {"eV": {"ωB97M-V": 2.96, "PBE0-D3(BJ)": 2.72, "r²SCAN-D4": 2.55, "B2GP-PLYP-D3(BJ)": 2.65, "CCSD(T)": 2.84}, "agreement": "They agree on its sign, and span 0.41 eV (14% of ωB97M-V's).", "of_which_eV": {"zero-point": 0.02, "spin–orbit": 0.0}}, "anion's_vertical_detachment_energy": {"eV": {"ωB97M-V": 3.66, "PBE0-D3(BJ)": 3.43, "r²SCAN-D4": 3.18, "B2GP-PLYP-D3(BJ)": 3.34, "CCSD(T)": 3.48}, "agreement": "They agree on its sign, and span 0.48 eV (13% of ωB97M-V's).", "of_which_eV": {"spin–orbit": -0.01}}, "the_ion's_relaxation_from_the_neutral's_structure_in_ωB97M-V_eV": -0.79, "the_extra_electron's_orbital_in_the_relaxed_anion_in_ωB97M-V": {"percent_on": {"Mo 4d": 64, "Cl 3p": 19, "Br 4p": 14}, "rms_radius_Å": 1.8, "without_that_electron_it_is_a": "triplet"}}, "breaking": {"a_threshold_is": "The least energy that an electron has to bring, for two parts at rest in their lowest forms. An ion can appear later than that, since no barrier or rate of breaking is calculated, and attachment happens only at the molecule's resonances, which aren't calculated either. A negative threshold means that the step gives out energy. To break a bond into neutrals or an ion pair, an electron usually has to excite the molecule first, which can take several eV more than the energy given. Only the breaks that are listed were calculated, and another, such as one within a ligand or the loss of H2 or HX, may need less.", "breaks": [{"parts": [{"species": "MoCl2Br", "name": "bromodichloromolybdenum", "spins": {"MoCl2Br": "quartet", "MoCl2Br⁺": "triplet", "MoCl2Br⁻": "quintet"}, "in_ωB97M-V_eV": {"adiabatic ionisation energy": 9.0, "adiabatic electron affinity": 2.62}}, {"species": "Cl", "name": "chlorine atom", "spins": {"Cl": "doublet", "Cl⁺": "triplet", "Cl⁻": "singlet"}, "in_ωB97M-V_eV": {"adiabatic ionisation energy": 12.99, "adiabatic electron affinity": 3.59}}], "thresholds": [{"bond dissociation energy at 0 K": "MoCl3Br → MoCl2Br + Cl", "eV": {"ωB97M-V": 3.32, "PBE0-D3(BJ)": 3.44, "r²SCAN-D4": 3.67, "B2GP-PLYP-D3(BJ)": 3.52, "CCSD(T)": 3.36}, "agreement": "They agree on its sign, and span 0.35 eV (11% of ωB97M-V's).", "of_which_eV": {"zero-point": -0.04, "spin–orbit": -0.04}}, {"dissociative ionisation": "e⁻ + MoCl3Br → MoCl2Br⁺ + Cl + 2 e⁻", "eV": {"ωB97M-V": 12.32, "PBE0-D3(BJ)": 12.3, "r²SCAN-D4": 12.33, "B2GP-PLYP-D3(BJ)": 12.24, "CCSD(T)": 12.22}, "agreement": "They agree on its sign, and span 0.11 eV (1% of ωB97M-V's).", "of_which_eV": {"zero-point": -0.03, "spin–orbit": -0.05}, "dissociation_energy_of_MoCl3Br⁺_into_these_in_ωB97M-V_eV": 3.45}, {"dissociative ionisation": "e⁻ + MoCl3Br → MoCl2Br + Cl⁺ + 2 e⁻", "eV": {"ωB97M-V": 16.3, "PBE0-D3(BJ)": 16.42, "r²SCAN-D4": 16.7, "B2GP-PLYP-D3(BJ)": 16.41, "CCSD(T)": 16.26}, "agreement": "They agree on its sign, and span 0.44 eV (3% of ωB97M-V's).", "of_which_eV": {"zero-point": -0.04, "spin–orbit": -0.01}, "dissociation_energy_of_MoCl3Br⁺_into_these_in_ωB97M-V_eV": 7.43}, {"dissociative attachment": "e⁻ + MoCl3Br → MoCl2Br⁻ + Cl", "eV": {"ωB97M-V": 0.7, "PBE0-D3(BJ)": 0.96, "r²SCAN-D4": 1.28, "B2GP-PLYP-D3(BJ)": 1.06, "CCSD(T)": 0.78}, "agreement": "They agree on its sign, and span 0.58 eV (83% of ωB97M-V's).", "of_which_eV": {"zero-point": -0.06, "spin–orbit": -0.03}, "dissociation_energy_of_MoCl3Br⁻_into_these_in_ωB97M-V_eV": 3.66}, {"dissociative attachment": "e⁻ + MoCl3Br → MoCl2Br + Cl⁻", "eV": {"ωB97M-V": -0.27, "PBE0-D3(BJ)": -0.08, "r²SCAN-D4": 0.1, "B2GP-PLYP-D3(BJ)": 0.02, "CCSD(T)": -0.16}, "agreement": "They disagree on its sign, and span 0.37 eV (137% of ωB97M-V's).", "of_which_eV": {"zero-point": -0.04, "spin–orbit": 0.0}, "dissociation_energy_of_MoCl3Br⁻_into_these_in_ωB97M-V_eV": 2.69}, {"ion pair": "e⁻ + MoCl3Br → MoCl2Br⁺ + Cl⁻ + e⁻", "eV": {"ωB97M-V": 8.73, "PBE0-D3(BJ)": 8.78, "r²SCAN-D4": 8.76, "B2GP-PLYP-D3(BJ)": 8.73, "CCSD(T)": 8.69}, "agreement": "They agree on its sign, and span 0.09 eV (1% of ωB97M-V's).", "of_which_eV": {"zero-point": -0.03, "spin–orbit": -0.01}}]}, {"parts": [{"species": "MoCl3", "name": "molybdenum trichloride", "spins": {"MoCl3": "quartet", "MoCl3⁺": "triplet", "MoCl3⁻": "quintet"}, "in_ωB97M-V_eV": {"adiabatic ionisation energy": 9.11, "adiabatic electron affinity": 2.52}}, {"species": "Br", "name": "bromine atom", "spins": {"Br": "doublet", "Br⁺": "triplet", "Br⁻": "singlet"}, "in_ωB97M-V_eV": {"adiabatic ionisation energy": 11.71, "adiabatic electron affinity": 3.23}}], "thresholds": [{"bond dissociation energy at 0 K": "MoCl3Br → MoCl3 + Br", "eV": {"ωB97M-V": 2.61, "PBE0-D3(BJ)": 2.85, "r²SCAN-D4": 3.08, "B2GP-PLYP-D3(BJ)": 2.96, "CCSD(T)": 2.74}, "agreement": "They agree on its sign, and span 0.47 eV (18% of ωB97M-V's).", "of_which_eV": {"zero-point": -0.03, "spin–orbit": -0.15}}, {"dissociative ionisation": "e⁻ + MoCl3Br → MoCl3⁺ + Br + 2 e⁻", "eV": {"ωB97M-V": 11.72, "PBE0-D3(BJ)": 11.82, "r²SCAN-D4": 11.85, "B2GP-PLYP-D3(BJ)": 11.82, "CCSD(T)": 11.72}, "agreement": "They agree on its sign, and span 0.13 eV (1% of ωB97M-V's).", "of_which_eV": {"zero-point": -0.03, "spin–orbit": -0.16}, "dissociation_energy_of_MoCl3Br⁺_into_these_in_ωB97M-V_eV": 2.85}, {"dissociative ionisation": "e⁻ + MoCl3Br → MoCl3 + Br⁺ + 2 e⁻", "eV": {"ωB97M-V": 14.32, "PBE0-D3(BJ)": 14.6, "r²SCAN-D4": 14.9, "B2GP-PLYP-D3(BJ)": 14.63, "CCSD(T)": 14.42}, "agreement": "They agree on its sign, and span 0.58 eV (4% of ωB97M-V's).", "of_which_eV": {"zero-point": -0.03, "spin–orbit": -0.2}, "dissociation_energy_of_MoCl3Br⁺_into_these_in_ωB97M-V_eV": 5.45}, {"dissociative attachment": "e⁻ + MoCl3Br → MoCl3⁻ + Br", "eV": {"ωB97M-V": 0.1, "PBE0-D3(BJ)": 0.45, "r²SCAN-D4": 0.77, "B2GP-PLYP-D3(BJ)": 0.56, "CCSD(T)": 0.26}, "agreement": "They agree on its sign, and span 0.67 eV (670% of ωB97M-V's).", "of_which_eV": {"zero-point": -0.06, "spin–orbit": -0.15}, "dissociation_energy_of_MoCl3Br⁻_into_these_in_ωB97M-V_eV": 3.05}, {"dissociative attachment": "e⁻ + MoCl3Br → MoCl3 + Br⁻", "eV": {"ωB97M-V": -0.62, "PBE0-D3(BJ)": -0.42, "r²SCAN-D4": -0.24, "B2GP-PLYP-D3(BJ)": -0.28, "CCSD(T)": -0.52}, "agreement": "They agree on its sign, and span 0.38 eV (61% of ωB97M-V's).", "of_which_eV": {"zero-point": -0.03, "spin–orbit": 0.01}, "dissociation_energy_of_MoCl3Br⁻_into_these_in_ωB97M-V_eV": 2.34}, {"ion pair": "e⁻ + MoCl3Br → MoCl3⁺ + Br⁻ + e⁻", "eV": {"ωB97M-V": 8.49, "PBE0-D3(BJ)": 8.56, "r²SCAN-D4": 8.53, "B2GP-PLYP-D3(BJ)": 8.58, "CCSD(T)": 8.46}, "agreement": "They agree on its sign, and span 0.12 eV (1% of ωB97M-V's).", "of_which_eV": {"zero-point": -0.03, "spin–orbit": 0.0}}]}], "notes": ["In ωB97M-V the lowest dissociative ionisation here is e⁻ + MoCl3Br → MoCl3⁺ + Br + 2 e⁻, at 11.72 eV. It's the lowest in the other methods too.", "In ωB97M-V the lowest dissociative attachment here is e⁻ + MoCl3Br → MoCl3 + Br⁻, at -0.62 eV. It's the lowest in the other methods too."]}, "structures": [{"species": "MoCl3Br", "spin": "triplet", "⟨S²⟩_in_ωB97M-V": 2.01, "spins_relaxed": ["singlet", "triplet"], "electronic_energies_of_other_low_spins_over_this_one_eV": {"singlet": {"ωB97M-V": 0.32, "PBE0-D3(BJ)": 0.35, "r²SCAN-D4": 0.41, "B2GP-PLYP-D3(BJ)": 0.35, "note": "This is a mixture of spins (⟨S²⟩ is 1.00 in ωB97M-V), so the pure singlet's gap may differ much. It's probably about twice as large."}}, "starts_relaxed": {"by the learned potential": 22, "by DFT": 10}, "in_ωB97X-D3(BJ)": {"parts": [{"part": "Mo", "count": 1, "Hirshfeld_charge_e": 0.58, "Hirshfeld_spin": 1.53}, {"part": "Cl", "count": 3, "distances_Å": {"Mo–Cl": 2.222}, "Hirshfeld_charge_e": -0.15, "Hirshfeld_spin": 0.12}, {"part": "Br", "count": 1, "distances_Å": {"Mo–Br": 2.363}, "Hirshfeld_charge_e": -0.12, "Hirshfeld_spin": 0.12}], "angles_degrees": {"Br–Mo–Cl": [109], "Cl–Mo–Cl": [110]}, "zero_point_energy_eV": 0.13, "harmonic_wavenumbers_cm⁻¹": "81 82 90 98 99 316 424 452 452", "atoms_Å": "Mo 0.000 0.000 0.000; Cl 0.450 -2.029 -0.786; Cl -2.169 0.196 0.437; Cl 0.639 1.554 -1.453; Br 1.202 0.310 2.011"}}, {"species": "MoCl3Br⁺", "spin": "doublet", "⟨S²⟩_in_ωB97M-V": 0.76, "spins_relaxed": ["doublet", "quartet"], "starts_relaxed": {"by the learned potential": 26, "by DFT": 10}, "in_ωB97X-D3(BJ)": {"parts": [{"part": "Mo", "count": 1, "Hirshfeld_charge_e": 0.73, "Hirshfeld_spin": 0.74}, {"part": "Cl", "count": 3, "distances_Å": {"Mo–Cl": 2.155}, "Hirshfeld_charge_e": 0.05, "Hirshfeld_spin": 0.07}, {"part": "Br", "count": 1, "distances_Å": {"Mo–Br": 2.291}, "Hirshfeld_charge_e": 0.12, "Hirshfeld_spin": 0.07}], "angles_degrees": {"Br–Mo–Cl": [107, 108, 111], "Cl–Mo–Cl": [107, 109, 114]}, "zero_point_energy_eV": 0.144, "harmonic_wavenumbers_cm⁻¹": "11i 86 113 115 133 360 480 509 526", "atoms_Å": "Mo 0.000 0.000 0.000; Cl 0.430 -1.958 -0.791; Cl -2.090 0.101 0.516; Cl 0.620 1.436 -1.482; Br 1.183 0.402 1.920"}}, {"species": "MoCl3Br⁻", "spin": "quartet", "⟨S²⟩_in_ωB97M-V": 3.77, "spins_relaxed": ["doublet", "quartet"], "electronic_energies_of_other_low_spins_over_this_one_eV": {"doublet": {"ωB97M-V": 0.43, "PBE0-D3(BJ)": 0.48, "r²SCAN-D4": 0.5, "B2GP-PLYP-D3(BJ)": 0.48, "note": "This is a mixture of spins (⟨S²⟩ is 1.34 in ωB97M-V), so the pure doublet's gap may differ much."}}, "starts_relaxed": {"by the learned potential": 44, "by DFT": 19}, "in_ωB97X-D3(BJ)": {"parts": [{"part": "Mo", "count": 1, "Hirshfeld_charge_e": 0.42, "Hirshfeld_spin": 2.47}, {"part": "Cl", "count": 2, "distances_Å": {"Mo–Cl": 2.298}, "Hirshfeld_charge_e": -0.32, "Hirshfeld_spin": 0.12}, {"part": "Cl", "count": 1, "distances_Å": {"Mo–Cl": 2.365}, "Hirshfeld_charge_e": -0.39, "Hirshfeld_spin": 0.14}, {"part": "Br", "count": 1, "distances_Å": {"Mo–Br": 2.516}, "Hirshfeld_charge_e": -0.4, "Hirshfeld_spin": 0.14}], "angles_degrees": {"Br–Mo–Cl": [100, 143], "Cl–Mo–Cl": [100, 115]}, "zero_point_energy_eV": 0.106, "harmonic_wavenumbers_cm⁻¹": "43 58 89 94 99 233 333 369 396", "atoms_Å": "Mo 0.000 0.000 0.000; Cl 2.012 0.375 1.045; Cl -1.746 1.269 0.786; Cl -0.559 -2.102 0.928; Br 0.425 1.177 -2.183"}}], "notes_on_the_results": {"doubts": ["CCSD(T) is unsure, since its triples move it by 0.62 eV for e⁻ + MoCl3Br → MoCl2Br⁻ + Cl (and over 0.6 eV for 1 more threshold)."]}, "run_times": ["search over shapes, conformers and spins, with the learned potential OrbMol-v2, 2 runs (4 to 5 atoms): 11 to 12 s each on 4 vCPUs (Intel Xeon).", "ωB97X-D3(BJ) relaxations of a neutral species, with its vibrations, and its single points in four functionals and with spin–orbit coupling, and its ions at that structure, its Hartree–Fock orbitals and its dipole in small fields, in PySCF (5 atoms): 908 s on 8 vCPUs (Intel Xeon).", "CCSD(T) in a quadruple-zeta basis, in PySCF, 18 runs (4 to 5 atoms): 407 to 3,533 s each on 16 vCPUs (AMD EPYC, Intel Xeon).", "search over the ions' shapes, conformers and spins, with the learned potential OrbMol-v2, 3 runs (4 to 5 atoms): 18 to 24 s each on 4 vCPUs (AMD EPYC, Intel Xeon).", "ωB97X-D3(BJ) relaxations of a cation, with its vibrations, and its single points in four functionals and with spin–orbit coupling, in PySCF (5 atoms): 1,245 s on 8 vCPUs (AMD EPYC).", "ωB97X-D3(BJ) relaxations of an anion, with its vibrations, and its single points in four functionals and with spin–orbit coupling, in PySCF (5 atoms): 1,574 s on 8 vCPUs (AMD EPYC).", "ωB97X-D3(BJ) relaxations of a neutral species, with its vibrations, and its single points in four functionals and with spin–orbit coupling, and its ions at that structure, its Hartree–Fock orbitals and its dipole in small fields, in PySCF, 4 runs (1 to 4 atoms): 18 to 997 s each on 4 vCPUs (AMD EPYC, Intel Xeon).", "ωB97X-D3(BJ) relaxations of a cation, with its vibrations, and its single points in four functionals and with spin–orbit coupling, in PySCF, 4 runs (1 to 4 atoms): 14 to 1,195 s each on 4 vCPUs (AMD EPYC, Intel Xeon).", "ωB97X-D3(BJ) relaxations of an anion, with its vibrations, and its single points in four functionals and with spin–orbit coupling, in PySCF, 4 runs (1 to 4 atoms): 13 to 1,097 s each on 4 vCPUs (AMD EPYC).", "CCSD(T) in a quadruple-zeta basis, in PySCF, 6 runs (1 atoms): 6 to 16 s each on 4 vCPUs (AMD EPYC)."]}